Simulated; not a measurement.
{"formula": "Hf2Nb2Au", "space_group": "I4/mmm", "property": "optical response and colour of a metal", "method": {"name": "r²SCAN", "program": "dft", "known_error": "In our tests on 21 metals, its reflectance near 633 nm missed the measured one by 4 percentage points in the median, but by 19 to 28 in copper, TiN and AuAl₂, and in an earlier test by 38 in VN."}, "notes": ["The spectrum is that of independent particles, without local fields or spin–orbit coupling. The free electrons' damping isn't calculated, but taken as 0.1 eV. The transitions between bands are smeared by 0.1 eV, and their lifetimes, which would smooth peaks and dips, are left out.", "A reflectance is a flat surface's at normal incidence, and the colour is that of its mirror reflection in daylight. They and ε are means over polarisations. The film is free-standing and has that mean ε, and the sunlight is AM1.5G. The sphere is far smaller than the wavelength, and a value for a range is a mean over photon energy.", "r²SCAN puts the filled d bands of Au too high, so any transitions from them begin too low, in a true metal by some tenths of an eV.", "The lowest plasmon is taken as the first energy at which ε₁ rises through zero with an ε₂ under 2, or under 5 if that zero is sharp. The strongest peak of energy loss can lie far higher. Over 8 eV ε₁ often grazes zero, so the plasmon can be many eV wide, and another zero could have counted. Its energy hasn't been tested against measurement."], "structure": {"cell": {"a": 3.387, "c": 16.691}, "sites": [["Hf", "4e", 0, 0, 0.3977], ["Nb", "4e", 0, 0, 0.2047], ["Au", "2a", 0, 0, 0]], "relaxed_in": "r²SCAN", "starting_structure": "a guess, made by putting other elements into another crystal's structure, and relaxing or resizing it with learned potentials"}, "values": {"unscreened_plasma_energy_of_free_electrons_eV": 4.67, "least_unscreened_plasma_energy_over_polarisations_eV": 3.71, "polarisation_of_plasmon_and_onset": "across c", "lowest_plasmon_eV": 12.87, "interband_onset_eV": null, "reflectance_percent": {"450 nm": 55, "550 nm": 58, "633 nm": 57, "650 nm": 56}, "permittivity_at_633_nm": {"ε1": 0.62, "ε2": 25}, "interband_ε2": {"0.5 eV": 87, "0.75 eV": 68, "1 eV": 48, "1.25 eV": 27, "1.5 eV": 23, "2 eV": 25, "3 eV": 14, "5 eV": 10}, "colour_CIELAB": {"L*": 81, "a*": -1, "b*": 3, "C*": 3}, "sunlight_absorbed_by_an_opaque_piece_percent": 38, "daylight_through_a_10_nm_film_percent": 19, "width_of_hyperbolic_range_eV": 0.0, "absorption_of_a_small_sphere_in_water_um2_per_um3": {"400 to 700 nm": 14, "700 to 1350 nm": 4.9}, "mean_interband_ε2_from_800_to_2500_nm": 49}, "ground_state": {"method": "r²SCAN", "program": "dft", "energy_above_hull_meV_per_atom": 3, "magnetic_order": "none"}, "notes_on_the_results": {"notes": ["The free electrons' plasma energy is 4.67 eV (5.1 across c and 3.7 along c). The plasmon is given for light polarised across c, where the crystal conducts best. That polarisation's ε₁ first rises through zero at 1.66 eV, but with an ε₂ of 24 that is too damped to count as a plasmon. The lowest zero that is sharp, or has little loss, is the plasmon at 12.87 eV.", "Up to 8 eV, the mean ε₂ of the transitions between bands has a local peak of 12 at 5.2 eV. For light polarised across c, the ε₂ of the transitions between bands is already over 1 at 0.3 eV, the lowest energy that is looked at, so no onset is given. A clear window, in which it stays under 1 just above the plasmon, is looked for only where the plasmon lies under 5 eV.", "At 633 nm, depending on the polarisation, it reflects 58% across c and 54% along c, a contrast of 4 points.", "Between 0.5 and 5 eV, a small sphere of it in water absorbs with its most prominent peak at 4.76 eV, where its cross-section for each volume is 55 μm² per μm³ and ε is −1.9 + 8.0i for the polarisation that absorbs most. The sphere's plasmon needs ε₁ near −3.5 and a small ε₂.", "From 3.03 eV to 3.74 eV, ε₁ is negative for one polarisation and positive for another, and that is the widest of several such stretches. But to count as hyperbolic it has to be larger in size than ε₂ in both, and no such range is 0.05 eV wide. Within that stretch it comes nearest at 3.16 eV, where ε is −3.4 + 14i across c and 3.3 + 13i along c."]}, "run_times": {"this_property": ["r²SCAN single point with independent-particle optics (5 atoms, 675 k-points, 99 bands, k·p interpolation between the k-points): 60 s on 4 vCPUs (AMD EPYC)."]}}